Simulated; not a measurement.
{"formula": "TaNb6V", "space_group": "Cmmm", "property": "altermagnetism and spin splitting", "method": {"name": "r²SCAN", "program": "dft", "known_error": "Its classing of a given order agreed with a second analysis for all 137 antiferromagnets in our tests, so it is as sure as the calculated order and structure."}, "notes": ["In the calculated order, spins are parallel out to 4.62 Å, and opposed in 1/4 of the V–V pairs at 5.69 Å and in half at 6.55 Å. The real crystal's pattern can be another.", "The values leave out spin–orbit coupling.", "The remaining notes are on the crystal's structure and ground state.", "A non-collinear magnetic order, of which none was calculated, may be lower.", "r²SCAN can give a metal moments that are too large, or that the real one lacks, and can choose the wrong order."], "caution": "The crystal's structure or ground state is in some doubt; see the notes after the results.", "structure": {"cell": {"a": 6.552, "b": 9.314, "c": 4.622}, "sites": [["Ta", "2a", 0, 0, 0], ["Nb", "4e", 0.25, 0.25, 0], ["Nb", "4h", 0.2545, 0, 0.5], ["Nb", "4j", 0, 0.2501, 0.5], ["V", "2b", 0.5, 0, 0]], "relaxed_in": "r²SCAN", "starting_structure": "a calculated one from the Alexandria database"}, "values": {"is_altermagnet": false, "largest_spin_moment_within_a_sphere_μB": 1.63}, "ground_state": {"method": "r²SCAN", "program": "dft", "energy_above_hull_meV_per_atom": 48, "magnetic_order": "antiferromagnetic"}, "notes_on_the_results": {"notes": ["It isn't an altermagnet, since a translation takes one spin's atoms to the other's, which makes the two spins' bands the same at every k-point. None of the orders that were searched is one.", "The remaining notes are on the crystal's structure and ground state.", "In its magnetic order, a distortion shifts atoms by up to 0.01 Å, which is averaged out in the structure that is given."]}}